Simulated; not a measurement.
{"step": "CuO(hfac)* → Cu(hfac)* + O*", "abbreviations": {"hfac": "hexafluoroacetylacetonate, C5HO2F6"}, "face": "Cu(111)", "about": "Part of a network of reactions for the thermal atomic layer deposition of Cu on itself. The slab was cut from the crystal at rev-vdW-DF2's lattice (a = 3.608 Å), and is 6.2 Å thick, with its lowest 50% of atoms held. In rev-vdW-DF2's tests of this slab with Cl, CO and an adatom, a finer k-mesh than the energies' moved an energy of adsorption by up to 0.02 eV (1.4%), a wider cell (where the site was the same) by 0.03 eV (2.2%), and more held layers by 0.04 eV (3.0%), where the percentages are of those energies' mean size.", "method": "Plane-wave PAW DFT in our DFT code. rev-vdW-DF2 made the structures and vibrations, from starts that learned potentials proposed, and r²SCAN+rVV10, optB88-vdW and RPBE are single points on those structures. optB88-vdW is close kin to rev-vdW-DF2, so their agreement shows little, and RPBE has no dispersion, so it binds large fragments too weakly. A star marks what is adsorbed. Each fragment is alone in its cell on a clean face, where a film that grows is crowded and rough. Energies are electronic, with no zero-point energy unless they say so. The slab is Cu100, with its lowest 50 atoms held, in a cell of 1.41 nm² by 25 Å, with a dipole correction. Its k-mesh is 2×2 shifted for structures and 3×3 shifted for energies, which are extrapolated from a Gaussian smearing of 0.2 eV. Each energy had a search for lower electronic states. rev-vdW-DF2's also tested for a magnet, and the other methods have spin only where it found one. Wavenumbers are with the slab held still, so by the reduced mass the stretch of a bond to one of its atoms is too low, by up to about half where that atom is much the lighter. Reactants and products are each at their lowest found, and apart, from runs that aren't among those timed here. Atoms count as bonded within 1.22 times the sum of their covalent radii plus 0.1 Å, and hollows of different stacking aren't told apart.", "search": "The learned potential PET-MAD began 18 scans and 40 guesses with the bonds half made, and refined the lowest, which it also tried at 24 other places. Another learned potential climbed from 32 copies of the lowest tops. DFT tried 5 of the lowest paths, and a lower one may exist. Moves between sites and conformers are taken to be faster than the step. One calculator jumped between all these structures, which is the likely cause of any warning on its trajectory's energy.", "known_errors": ["Against 15 barriers of small molecules on Ru, Rh, Ir and NiAl, derived from measurements (three are those of functionals that match molecular beams, one of them RPBE), the mean absolute error was 0.41 eV (46% of the mean size) in rev-vdW-DF2, 0.50 (55%) in r²SCAN+rVV10, 0.35 (39%) in optB88-vdW and 0.16 (18%) in RPBE. On average rev-vdW-DF2 put the 7 from the gas 0.56 eV (77%) too low, the 5 splittings on the surface 0.29 eV (31%) too low and the 3 recombinations 0.28 eV (22%) too high. In rev-vdW-DF2, 29 differences between them of over 0.2 eV (0.87 on average) were 58% off, and 86% had the right sign. So rev-vdW-DF2 missed our pass mark (0.2 eV and 25%, with differences under 50% off and 85% right in sign). RPBE met it. Trends between faces are barely tested. No measured case had a halogen, a precursor or a large ligand, or was on Mo or a silicide.", "In all 26 whole reactions that were checked against tabulated enthalpies (of metal halides, carbonyls and RuO₄), all four methods put the way from the gaseous precursor to the film too far uphill, by a mean 1.6 to 1.9 eV a molecule (47% to 57% of the mean size). Their spread doesn't show this error, and how it's shared among the steps is unknown.", "A random 162 steps were searched again on PET-MAD alone, about three times as hard and from another seed. In rev-vdW-DF2 its top was over 0.1 eV lower (about 14% of a typical barrier) in 24, and that much higher in 11. Only 10 of the lower ones were converged saddles that lead to the products, and those were at most 0.5 eV lower.", "As a test of the program alone, VASP made r²SCAN+rVV10 single points on the same structures for 1099 steps of smaller fragments without spin. Its barriers differed from our DFT code's by a mean 0.004 eV (0.6% of their mean size), and by at most 0.03."], "outcome": "The top is a saddle that was converged on DFT's forces, with a negative curvature along its mode. DFT relaxations from its two sides gave the structures before and after it. Those could stop at 0.05 eV/Å, so either may be a shelf and no true minimum.", "top_above_the_reactants_eV": {"rev-vdW-DF2": 0.4, "r²SCAN+rVV10": 0.49, "optB88-vdW": 0.43, "RPBE": 0.19, "range": "0.30 eV, 79% of their mean size (0.09 eV without RPBE)"}, "reaction_energy_eV": {"rev-vdW-DF2": 0.14, "r²SCAN+rVV10": 0.18, "optB88-vdW": 0.21, "RPBE": -0.08, "range": "0.29 eV, 190% of their mean size (0.07 eV without RPBE)", "signs": "differ, but only by RPBE's"}, "rates": {"about": "By transition-state theory, at kT/h over the highest in free energy of the top and the two sides, with no tunnelling, diffusion or count of equivalent paths. Where two fragments meet, a constant is per site, and is to be multiplied by both coverages. The adsorbate's atoms vibrate harmonically on a rigid slab, with imaginary modes and those under 50 cm⁻¹ raised to that, which understates the entropy of what is loosely bound.", "°C": [200, 300, 400], "forward": {"rev-vdW-DF2_zero_point_change_to_the_top_eV": -0.01, "rev-vdW-DF2_prefactor_over_the_top_at_300_°C_per_s": "1.9e+12", "log10_rate_constant_per_s": {"rev-vdW-DF2": [8.1, 8.8, 9.4], "r²SCAN+rVV10": [7.2, 8.1, 8.7], "optB88-vdW": [7.8, 8.6, 9.1], "RPBE": [10.3, 10.7, 10.9], "range": [3.1, 2.6, 2.2], "range_without_RPBE": [0.9, 0.7, 0.7]}}, "backward": {"rev-vdW-DF2_zero_point_change_to_the_top_eV": -0.01, "rev-vdW-DF2_prefactor_over_the_top_at_300_°C_per_s": "2.1e+12", "log10_rate_constant_per_s": {"rev-vdW-DF2": [9.7, 10.2, 10.5], "r²SCAN+rVV10": [9.1, 9.7, 10.1], "optB88-vdW": [10.0, 10.4, 10.7], "RPBE": [9.5, 10.0, 10.4], "range": [0.9, 0.7, 0.6], "range_without_RPBE": [0.9, 0.7, 0.6]}}}, "in_rev-vdW-DF2": {"apart": {"CuO(hfac)*": "Cu to 3 Cu; O to 3 Cu", "Cu(hfac)*": "Cu to 3 Cu", "O*": "O to 3 Cu"}, "along_the_path": {"before": {"eV_against_the_top_on_the_structures_mesh": -0.38, "parting_Cu1–O2_Å": 1.86, "bonded": "Cu to 3 Cu; O to 3 Cu"}, "top": {"eV_against_the_top_on_the_structures_mesh": 0.0, "parting_Cu1–O2_Å": 2.73, "bonded": "Cu to 3 Cu; O to 3 Cu"}, "after": {"eV_against_the_top_on_the_structures_mesh": -0.14, "parting_Cu1–O2_Å": 4.11, "bonded": "Cu to 3 Cu; O to 3 Cu"}}, "at_the_top": {"bonds_to_the_slab_Å": {"Cu1–Cu(s)": [2.44, 2.44, 2.45], "O2–Cu(s)": [1.9, 1.9, 1.9]}, "own_bonds_Å": {"Cu1–O3": 1.98, "O3–C4": 1.27, "C4–C5": 1.4, "C5–C7": 1.4, "Cu1–O8": 1.96, "C7–O8": 1.27, "C7–C9": 1.54, "C9–F10": 1.35, "C9–F11": 1.35, "C9–F12": 1.36, "C4–C13": 1.55, "C13–F14": 1.34, "C13–F15": 1.37, "C13–F16": 1.35}, "bader_charge_e": -1.15, "bader_charges_e": {"Cu1": 0.57, "O2": -0.95, "O3": -1.1, "C4": 0.84, "C5": -0.04, "C7": 0.83, "O8": -1.1, "C9": 1.75, "F10": -0.63, "F11": -0.62, "F12": -0.63, "C13": 1.74, "F14": -0.62, "F15": -0.63, "F16": -0.63}, "work_function_eV": {"clean": 5.04, "with_it": 5.47}, "d_band_centre_of_the_bonded_atoms_when_clean_eV": -2.45, "largest_move_of_a_slab_atom_Å": 0.14, "wavenumbers_cm-1": "6i 15 18 22 25 27 48 77 87 96 117 148 164 201 241 247 251 298 336 339 358 371 421 457 484 489 504 560 563 648 704 713 747 785 807 923 1042 1059 1086 1125 1136 1152 1208 1277 1446 1515 1581 3147", "structure_Å": "Cu1 0.00 0.00 1.91; O2 1.39 2.23 1.18; O3 -1.39 1.01 2.91; C4 -2.11 0.40 3.75; C5 -1.95 -0.90 4.27; H6 -2.68 -1.25 4.98; C7 -0.90 -1.75 3.91; O8 0.07 -1.54 3.11; C9 -0.90 -3.19 4.48; F10 -1.82 -3.38 5.45; F11 0.31 -3.52 4.97; F12 -1.19 -4.07 3.48; C13 -3.37 1.18 4.17; F14 -3.14 2.51 4.22; F15 -4.35 0.97 3.24; F16 -3.86 0.80 5.37; Cu(s) -1.22 0.78 -0.05; Cu(s) 0.12 -1.47 -0.03; Cu(s) 1.42 0.70 0.04; Cu(s) 2.73 3.03 0.10; Cu(s) 0.05 3.04 0.11"}}, "notes": ["Whatever has over nine atoms other than H is in a wider cell than the rest. Each energy is taken against its own cell's clean slab."], "run_times": ["a search for a fragment's poses with the learned potential PET-MAD (116 atoms): 1,329 s on 16 vCPUs (AMD EPYC).", "a search for a step's saddles with the learned potential PET-MAD (116 atoms): 1,107 s on 16 vCPUs (AMD EPYC).", "rev-vdW-DF2 search for a saddle and its ends in our DFT code, with the learned potential PET-MAD choosing the steps, 2 runs (116 atoms): 1,215 to 3,097 s each on 16 vCPUs (AMD EPYC).", "rev-vdW-DF2 relaxation of a slab in our DFT code (100 atoms): 52 s on 16 vCPUs (AMD EPYC).", "rev-vdW-DF2 single point on a slab in our DFT code, with a search for lower electronic states, 3 runs (100 to 116 atoms): 39 to 812 s each on 16 vCPUs (AMD EPYC, Intel Xeon).", "r²SCAN+rVV10 single point on a slab in our DFT code, with a search for lower electronic states, 2 runs (100 to 116 atoms): 264 to 391 s each on 16 vCPUs (AMD EPYC).", "optB88-vdW single point on a slab in our DFT code, with a search for lower electronic states, 2 runs (100 to 116 atoms): 194 to 196 s each on 16 vCPUs (Intel Xeon).", "RPBE single point on a slab in our DFT code, with a search for lower electronic states, 2 runs (100 to 116 atoms): 118 to 123 s each on 16 vCPUs (AMD EPYC, Intel Xeon).", "searches for saddles and their ends with a learned potential, and not DFT (116 atoms): 39 s on one shared H100.", "rev-vdW-DF2 force constants of an adsorbate by finite differences in our DFT code, 3 runs (116 atoms): 837 to 2,352 s each on 16 vCPUs (AMD EPYC, Intel Xeon)."]}